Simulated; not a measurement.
{"formula": "BiPO4", "space_group": "P2_1/m", "property": "point defect", "of": {"defect": "S on O's site", "site": ["O", "2e", 0.3675, 0.25, 0.605]}, "method": {"name": "r²SCAN supercell at one k-point, searched from several starting structures in PBEsol, corrected for its size, and set against HSE06's band edges", "program": "VASP 6.6.1, with our DFT code for the band edges and the permittivity, and pydefect 0.10.1 for the correction"}, "notes": ["The band edges are HSE06's, by our DFT code, 5.3 eV apart. Aligned by the mean electrostatic potential, HSE06's valence-band top lies 0.56 eV below r²SCAN's, and its conduction-band bottom 0.22 eV above r²SCAN's, whose gap is 4.51 eV with the supercell's settings. These values leave out spin–orbit coupling, which narrows the ground state's gap by 0.65 eV. Unless it is said below, a deep level stays put while those edges move, so its depth changes by that edge's shift.", "The remaining notes are on the crystal's structure and ground state.", "With spin–orbit coupling a gap in r²SCAN is usually too narrow, so it needn't be nearer the real one than the gap without."], "caution": "Some of these results are doubtful; see the notes after them.", "structure": {"cell": {"a": 4.729, "b": 7.105, "c": 4.883, "beta": 96.7}, "sites": [["Bi", "2e", 0.1627, 0.25, 0.1398], ["P", "2e", 0.6933, 0.25, 0.6259], ["O", "2e", 0.3675, 0.25, 0.605], ["O", "2e", 0.7639, 0.25, 0.324], ["O", "4f", 0.1741, 0.5801, 0.2094]], "relaxed_in": "r²SCAN", "starting_structure": "a calculated one from the Materials Project"}, "values": {"stable_charges": null, "transition_levels": null, "formation_energy_with_fermi_level_at_valence_band_top_eV": null, "formation_energy_with_fermi_level_in_mid_gap_eV": null}, "ground_state": {"method": "r²SCAN", "program": "our DFT code", "energy_above_hull_meV_per_atom": 0, "magnetic_order": "none"}, "notes_on_the_results": {"notes": ["Charges from +4 to −2 were calculated, in a supercell of 48 atoms whose images lie 9.5 Å apart. There, at one mean-value k-point, away from Γ, VASP relaxed 30 defect structures with PBEsol, and then, with r²SCAN, the best at each charge that the defect held. A relaxation stops, often at its first step in the second functional, once it is predicted to gain under 4 meV more in the first or 8 meV in the second, and that gain is counted. One that runs out of steps may have up to 50 meV left. The size correction (after Kumagai and Oba) uses a static permittivity of 9 to 33 by axis. Of three sites it is on the one that is lowest at a charge of 0, by 0.05 and 0.45 eV in PBEsol. Its other charges were started only there, and on another site its levels may differ.", "The defect's levels aren't settled, since at a charge of −2 the whole cell rearranged. Started from the same rearrangement, the perfect supercell gains nothing that matters in PBEsol, so the rearrangement is the defect's own, and reaches too far for this cell.", "The study goes on without counting those runs of the defect, so none of the numbers below is settled. As the Fermi level rises through the gap, the defect's charge goes from +4 to +2, then 0. (+4/+2) lies 0.80 eV above the valence-band top and 4.49 eV below the conduction-band bottom. It takes more than one electron at once (negative U), and there the charge +3 lies 1.01 eV higher. (+2/0) lies 1.05 eV above the valence-band top and 4.24 eV below the conduction-band bottom. It takes more than one electron at once, but there the charge +1 lies 0.09 eV higher, so near that a negative U isn't shown.", "At a charge of 0, it has 1 P at 1.99 Å and 2 Bi at 2.68 to 2.81 Å, where O had 1 P at 1.53 Å and 2 Bi at 2.36 to 2.89 Å, and lies 0.5 Å off the site. At a charge of +2, it has 1 O at 1.68 Å, where O had 1 P at 1.53 Å (of which 1 P is now 2.15 Å away), and lies 1.0 Å off the site, and one O atom has moved 1.0 Å towards the defect's site. At a charge of +4, it has 2 O at 1.62 to 1.67 Å, where O had 1 P at 1.53 Å (of which 1 P is now 3.25 Å away), and lies 1.6 Å off the site.", "Formation energy, not settled: 1.11 eV with the Fermi level in mid-gap (−2.59 eV at the valence-band top and 1.11 eV at the conduction-band bottom), under the conditions of growth that favour the defect most, with chemical potentials, counted from the elements at 0 K, of −0.71 eV for S and −3.09 eV for O, in equilibrium with solid Bi₂P₄O₁₃ from the Materials Project and solid Bi₂S₃ from the Materials Project. Where the energy is below zero, the defect would form until it had moved the Fermi level.", "At a charge of +2 the defect can capture an electron from the conduction-band bottom, which frees 4.14 eV. Its luminescence isn't settled, since its levels aren't, so these numbers are only for information. The atoms then move, by 8.0 amu^½ Å in mass-weighted distance, and give 2.96 eV to phonons, so the emission peaks at 1.18 eV. Of that relaxation, 0.46 eV is the correction for the cell's size, mostly for the ions' polarisation beyond it. The motion and its forces are only those within the cell. By the forces that set off that motion, the phonons' mean energy is 46 meV, and so the Huang–Rhys factor is 65. That makes the band 0.87 eV wide at half its height in the cold, and 1.03 eV at 300 K. The two states' parabolas cross 0.12 eV up, which is the classical barrier to capture without light. Any error in HSE06's gap passes into these energies. This capture is at the level (+2/+1), 1.15 eV above the valence-band top and 4.14 eV below the conduction-band bottom. That isn't among the levels above, since the state at a charge of +1 misses being stable by 0.09 eV where it comes nearest. In that state, with one unpaired electron and 58% of the atoms' spin on one S, it has 1 P at 2.05 Å and 2 Bi at 2.79 to 2.84 Å, where O had 1 P at 1.53 Å and 2 Bi at 2.36 to 2.89 Å, and lies 0.5 Å off the site.", "At a charge of −2 at least one starting structure didn't settle, or rearranged the whole cell, and is left out.", "These further numbers aren't settled. Another state at a charge of −2 isn't counted, since the whole cell rearranged. If it is counted, then by r²SCAN's own states, at +4, +3, +2, +1, 0, −1 and −2, (0/−2) lies 0.41 eV below the conduction-band bottom.", "No charge more positive than +4 was calculated, though it may reach one, so a level may be missing, and the formation energy too high. An electron that might trap itself beside it wasn't sought. Only the nearest neighbours are listed, so longer bonds may be left out.", "The remaining notes are on the crystal's structure and ground state.", "The crystal's relaxation moved far from the starting structure.", "Without spin–orbit coupling, a wide gap in r²SCAN of an oxide of Bi is typically within about 10% of the measured edge of absorption."], "on_the_method": {"known_error": "This sort of defect wasn't checked systematically, but donors' levels deeper than 0.1 eV were 0.4 eV from measured ones on average, and anion vacancies' 0.6 eV; formation energies were 0.5 eV off for Schottky and Frenkel pairs, nearly all in halides, and a like calculation of neutral oxygen vacancies was 0.8 eV off."}}, "run_times": {"this_property": ["Our DFT code, r²SCAN single point (12 atoms, 60 k-points): 10 s on 4 vCPUs (Intel Xeon).", "Our DFT code, HSE06 single point with band energies (12 atoms, 45 k-points, bands at 8 k-points): 61 s on 16 vCPUs (AMD EPYC).", "Our DFT code, r²SCAN single point with band energies (12 atoms, 108 k-points, bands at 4 k-points): 9 s on 4 vCPUs (AMD EPYC).", "Our DFT code, r²SCAN DFPT Γ-point phonons, permittivity and Born charges with their ground state (12 atoms, 60 k-points, further k-points of its own for the field's response): 26 s on 16 vCPUs (AMD EPYC).", "pydefect, finite-size charge corrections, 33 runs: 2 to 3 s each on 4 vCPUs (AMD EPYC), summing to 72 s.", "Its runs, timed or not, include those on the perfect crystal, and any on an element, but not those behind its hull of competing phases."]}}